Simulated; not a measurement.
{"series": "BBr* + H* → HBr* + B*, on the clean faces of conductors", "what_changes": "the face", "about": "These values are gathered from the members' own records, and the series may have further members that aren't given here. A pair of members is compared in the methods that have both. The methods disagree on it if two put it in opposite orders, each by more than any stated margin, and it's otherwise too close to tell if one is within that margin. Signs are counted likewise. A percentage is null where the mean size is within the margin. Agreement between methods doesn't show that they're right.", "quantities": [{"quantity": "the reaction's energy, in eV", "methods_and_checks": ["Plane-wave PAW DFT. rev-vdW-DF2 made the structures and vibrations, from starts that learned potentials proposed, and r²SCAN+rVV10, optB88-vdW and RPBE are single points on those structures. optB88-vdW is close kin to rev-vdW-DF2, so their agreement shows little, and RPBE has no dispersion, so it binds large fragments too weakly. A star marks what is adsorbed. Each fragment is alone in its cell on a clean face, where a film that grows is crowded and rough. Energies are electronic, with no zero-point energy unless they say so. Against 9 binding energies of H, O and small molecules on Ru, Rh and Ir, derived from measurements, the mean absolute error was 0.33 eV (29% of the mean size) in rev-vdW-DF2, 0.49 (43%) in r²SCAN+rVV10, 0.33 (29%) in optB88-vdW and 0.29 (25%) in RPBE. In rev-vdW-DF2, all of them were too strong. RPBE's error is mostly that of NH₃ and two alkanes, which it binds too weakly or not at all. In rev-vdW-DF2, 7 differences between them of over 0.2 eV (0.61 on average) were 25% off, and 100% had the right sign. So rev-vdW-DF2 missed our pass mark (0.2 eV and 25%, with differences under 50% off and 85% right in sign). Trends between faces are barely tested. No measured case had a halogen, a precursor or a large ligand, or was on Mo or a compound."], "members": [{"member": "Mo(110)", "rev-vdW-DF2": 1.67, "r²SCAN+rVV10": 1.76, "optB88-vdW": 1.68, "RPBE": 1.74}, {"member": "Mo(321)", "rev-vdW-DF2": 1.74, "r²SCAN+rVV10": 1.85, "optB88-vdW": 1.74, "RPBE": 1.72}, {"member": "W(110)", "rev-vdW-DF2": 1.74, "r²SCAN+rVV10": 1.83, "optB88-vdW": 1.73, "RPBE": 1.82}], "agreement": {"margin": 0.05, "all methods but RPBE": {"on_each_member's_sign": {"agree": 3, "disagree": 0}, "on_each_pair's_order": {"agree": 1, "disagree": 0, "too_close_to_tell": 2}}, "all methods": {"on_each_member's_sign": {"agree": 3, "disagree": 0}, "on_each_pair's_order": {"agree": 0, "disagree": 0, "too_close_to_tell": 3}}, "r²SCAN+rVV10 against rev-vdW-DF2": {"on_each_member's_sign": {"agree": 3, "disagree": 0}, "on_each_pair's_order": {"agree": 2, "disagree": 0, "too_close_to_tell": 1}, "mean_difference": 0.0967, "mean_absolute_difference_as_percent_of_the_mean_size": 5.6, "mean_absolute_difference_in_changes_between_members_as_percent_of_their_mean_size": null}, "optB88-vdW against rev-vdW-DF2": {"on_each_member's_sign": {"agree": 3, "disagree": 0}, "on_each_pair's_order": {"agree": 1, "disagree": 0, "too_close_to_tell": 2}, "mean_difference": 0.0, "mean_absolute_difference_as_percent_of_the_mean_size": 0.4, "mean_absolute_difference_in_changes_between_members_as_percent_of_their_mean_size": null}, "RPBE against rev-vdW-DF2": {"on_each_member's_sign": {"agree": 3, "disagree": 0}, "on_each_pair's_order": {"agree": 1, "disagree": 0, "too_close_to_tell": 2}, "mean_difference": 0.0433, "mean_absolute_difference_as_percent_of_the_mean_size": 3.3, "mean_absolute_difference_in_changes_between_members_as_percent_of_their_mean_size": null}}}]}